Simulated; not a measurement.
{"formula": "HfZr5N3", "space_group": "Cmmm", "property": "surface energy and work function", "of": {"face": "(0 1 0)", "termination": "Zr, with Zr2N2 at 1.55 Å and Hf at 3.10 Å beneath it as cut"}, "method": {"name": "r²SCAN on a slab", "program": "dft", "known_error": "In our r²SCAN tests, work functions were 0.2 eV too low on average and up to 0.7 (37 faces of 16 crystals), and five elements' mean surface energies within 21% of measurement; compounds' are untested."}, "notes": ["The surface stress is rough: in our test on one face of a metal, it went from 0.8 to 1.9 N/m with the mesh and the thickness.", "The cut breaks 31.7 Zr–Zr (3.21 Å) and 7.9 Zr–N (2.26 Å) bonds per nm², for the two new faces together.", "The slab is bare and stoichiometric. A learned potential (PET-OMat) chose its cut and starting positions, from which r²SCAN relaxed it. A reconstruction may have been missed, and no other thickness was tried.", "The values leave out spin–orbit coupling."], "structure": {"cell": {"a": 7.662, "b": 22.836, "c": 3.294}, "sites": [["Hf", "4i", 0, 0.0984, 0], ["Zr", "4h", 0.2039, 0, 0.5], ["Zr", "4i", 0, 0.2341, 0], ["Zr", "4i", 0, 0.4321, 0], ["Zr", "8q", 0.2038, 0.3336, 0.5], ["N", "2a", 0, 0, 0], ["N", "2c", 0.5, 0, 0.5], ["N", "4i", 0, 0.333, 0], ["N", "4j", 0, 0.1646, 0.5]], "relaxed_in": "r²SCAN", "starting_structure": "a calculated one from the Alexandria database", "slab": {"atoms": 18, "thickness_A": 11.4, "surface_cell": {"a": 3.29, "b": 7.66, "gamma": 90.0}}}, "values": {"surface_energy_J_per_m2": 2.16, "work_function_eV": 3.33, "tensile_surface_stress_averaged_over_directions_N_per_m": 1.7, "outer_atoms_move_out_from_slab_middle_A": {"Zr": -0.17}}, "ground_state": {"method": "r²SCAN", "program": "dft", "energy_above_hull_meV_per_atom": 2, "magnetic_order": "none"}, "run_times": {"this_property": ["The learned potential PET-OMat, first guess at the structure, which DFT may not use (18 atoms): 13 s on 4 vCPUs (AMD EPYC).", "The learned potential PET-OMat, screening and relaxations of candidate slabs, 4 runs: from 25 s (at most 112 atoms, 1 face) to 5.3 min (at most 112 atoms, 14 faces) on 16 vCPUs, summing to 9.2 min.", "r²SCAN relaxation in a fixed cell, 4 runs (cell with vacuum): from 16 s (18 atoms, 55 k-points, 6 steps) to 2.6 min (72 atoms, 18 k-points, 8 steps) on 16 vCPUs (AMD EPYC), summing to 6.7 min.", "r²SCAN relaxation in a fixed cell (36 atoms, 33 k-points, cell with vacuum, 8 steps): 6 s on one H100 GPU.", "r²SCAN single point, 6 runs: from 24 s (18 atoms, 136 k-points, cell with vacuum) to 2.3 min (72 atoms, 36 k-points, cell with vacuum) on 16 vCPUs (AMD EPYC), summing to 7.5 min.", "r²SCAN single point, 4 runs: from 2.7 min (18 atoms, 765 k-points) to 7.2 min (36 atoms, 459 k-points) on 4 vCPUs (Intel Xeon), summing to 16 min.", "Together these used 7.3 vCPU-hours and 6 s of an H100.", "These runs were for 5 cuts of its faces together."]}}